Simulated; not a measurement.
{"step": "Ni(Cp)* → Ni* + (Cp)*", "abbreviations": {"Cp": "cyclopentadienyl, C5H5"}, "face": "NiSi₂(111)", "about": "Part of a network of reactions for the thermal atomic layer deposition of NiSi2 on itself. The slab was cut from the crystal at rev-vdW-DF2's lattice (a = 5.437 Å), and is 10.9 Å thick, with its lowest 50% of atoms held and Si outermost. In rev-vdW-DF2 it had the lowest surface energy of 18 endings of 9 low-index faces that aren't polar, each in its smallest cell, at chemical potentials midway between those of the film's equilibria with its two neighbouring solids. In rev-vdW-DF2's tests of this slab with Cl, CO and an adatom, a finer k-mesh than the energies' moved an energy of adsorption by up to 0.02 eV (2.5%), a wider cell (where the site was the same) by 0.009 eV (1.1%), and more held layers by 0.01 eV (1.2%), where the percentages are of those energies' mean size.", "method": "Plane-wave PAW DFT in our DFT code. rev-vdW-DF2 made the structures and vibrations, from starts that learned potentials proposed, and r²SCAN+rVV10, optB88-vdW and RPBE are single points on those structures. optB88-vdW is close kin to rev-vdW-DF2, so their agreement shows little, and RPBE has no dispersion, so it binds large fragments too weakly. A star marks what is adsorbed. Each fragment is alone in its cell on a clean face, where a film that grows is crowded and rough. Energies are electronic, with no zero-point energy unless they say so. The slab is Ni36Si72, with its lowest 54 atoms held, in a cell of 1.15 nm² by 27.5 Å, with a dipole correction. Its k-mesh is 2×2 shifted for structures and 3×3 shifted for energies, which are extrapolated from a Gaussian smearing of 0.2 eV. Each energy had a search for lower electronic states. rev-vdW-DF2's also tested for a magnet, and the other methods have spin only where it found one. Wavenumbers are with the slab held still, so by the reduced mass the stretch of a bond to one of its atoms is too low, by up to about half where that atom is much the lighter. Reactants and products are each at their lowest found, and apart, from runs that aren't among those timed here. Atoms count as bonded within 1.22 times the sum of their covalent radii plus 0.1 Å, and hollows of different stacking aren't told apart.", "search": "The learned potential PET-MAD began 32 scans, and refined the lowest, which it also tried at 24 other places. Another learned potential climbed from 32 copies of the lowest tops. DFT tried 2 of the lowest paths, and a lower one may exist. Moves between sites and conformers are taken to be faster than the step. One calculator jumped between all these structures, which is the likely cause of any warning on its trajectory's energy.", "known_errors": ["Against 15 barriers of small molecules on Ru, Rh, Ir and NiAl, derived from measurements (three are those of functionals that match molecular beams, one of them RPBE), the mean absolute error was 0.41 eV (46% of the mean size) in rev-vdW-DF2, 0.50 (55%) in r²SCAN+rVV10, 0.35 (39%) in optB88-vdW and 0.16 (18%) in RPBE. On average rev-vdW-DF2 put the 7 from the gas 0.56 eV (77%) too low, the 5 splittings on the surface 0.29 eV (31%) too low and the 3 recombinations 0.28 eV (22%) too high. In rev-vdW-DF2, 29 differences between them of over 0.2 eV (0.87 on average) were 58% off, and 86% had the right sign. So rev-vdW-DF2 missed our pass mark (0.2 eV and 25%, with differences under 50% off and 85% right in sign). RPBE met it. Trends between faces are barely tested. No measured case had a halogen, a precursor or a large ligand, or was on Mo or a silicide.", "In all 26 whole reactions that were checked against tabulated enthalpies (of metal halides, carbonyls and RuO₄), all four methods put the way from the gaseous precursor to the film too far uphill, by a mean 1.6 to 1.9 eV a molecule (47% to 57% of the mean size). Their spread doesn't show this error, and how it's shared among the steps is unknown.", "A random 162 steps were searched again on PET-MAD alone, about three times as hard and from another seed. In rev-vdW-DF2 its top was over 0.1 eV lower (about 14% of a typical barrier) in 24, and that much higher in 11. Only 10 of the lower ones were converged saddles that lead to the products, and those were at most 0.5 eV lower.", "As a test of the program alone, VASP made r²SCAN+rVV10 single points on the same structures for 1099 steps of smaller fragments without spin. Its barriers differed from our DFT code's by a mean 0.004 eV (0.6% of their mean size), and by at most 0.03."], "outcome": "The top is a saddle that was converged on DFT's forces, with a negative curvature along its mode. DFT relaxations from its two sides gave the structures before and after it. Those could stop at 0.05 eV/Å, so either may be a shelf and no true minimum.", "top_above_the_reactants_eV": {"rev-vdW-DF2": 0.51, "r²SCAN+rVV10": 0.62, "optB88-vdW": 0.49, "RPBE": 0.51, "range": "0.13 eV, 24% of their mean size (0.13 eV without RPBE)"}, "reaction_energy_eV": {"rev-vdW-DF2": 0.28, "r²SCAN+rVV10": 0.31, "optB88-vdW": 0.23, "RPBE": 0.17, "range": "0.14 eV, 57% of their mean size (0.08 eV without RPBE)", "signs": "agree"}, "rates": {"about": "By transition-state theory, at kT/h over the highest in free energy of the top and the two sides, with no tunnelling, diffusion or count of equivalent paths. Where two fragments meet, a constant is per site, and is to be multiplied by both coverages. The adsorbate's atoms vibrate harmonically on a rigid slab, with imaginary modes and those under 50 cm⁻¹ raised to that, which understates the entropy of what is loosely bound.", "°C": [200, 300, 400], "forward": {"rev-vdW-DF2_zero_point_change_to_the_top_eV": -0.04, "rev-vdW-DF2_prefactor_over_the_top_at_300_°C_per_s": "7.8e+12", "log10_rate_constant_per_s": {"rev-vdW-DF2": [7.8, 8.8, 9.4], "r²SCAN+rVV10": [6.7, 7.8, 8.6], "optB88-vdW": [8.0, 8.9, 9.5], "RPBE": [7.9, 8.8, 9.4], "range": [1.3, 1.1, 0.9], "range_without_RPBE": [1.3, 1.1, 0.9]}}, "backward": {"rev-vdW-DF2_zero_point_change_to_the_top_eV": -0.03, "rev-vdW-DF2_prefactor_over_the_top_at_300_°C_per_s": "2.2e+12", "log10_rate_constant_per_s": {"rev-vdW-DF2": [10.2, 10.6, 10.9], "r²SCAN+rVV10": [9.4, 9.9, 10.3], "optB88-vdW": [9.9, 10.3, 10.6], "RPBE": [9.1, 9.7, 10.1], "range": [1.1, 0.9, 0.8], "range_without_RPBE": [0.8, 0.7, 0.6]}}}, "in_rev-vdW-DF2": {"apart": {"Ni(Cp)*": "Ni to 3 Ni and 4 Si; C to 1 Si", "Ni*": "Ni to 3 Ni and 4 Si", "(Cp)*": "C to 1 Si"}, "along_the_path": {"before": {"eV_against_the_top_on_the_structures_mesh": -0.51, "parting_Ni1–C10_Å": 2.13, "bonded": "Ni to 3 Ni and 4 Si; C to 1 Si"}, "top": {"eV_against_the_top_on_the_structures_mesh": 0.0, "parting_Ni1–C10_Å": 2.39, "bonded": "Ni to 3 Ni and 4 Si; C to 1 Si"}, "after": {"eV_against_the_top_on_the_structures_mesh": -0.32, "parting_Ni1–C10_Å": 3.62, "bonded": "Ni to 3 Ni and 4 Si; C to 1 Si"}}, "at_the_top": {"bonds_to_the_slab_Å": {"Ni1–Si(s)": [2.24, 2.29, 2.32, 2.33], "Ni1–Ni(s)": [2.6, 2.61, 2.63], "C6–Si(s)": [2.41]}, "own_bonds_Å": {"C2–C4": 1.4, "C4–C6": 1.44, "C6–C8": 1.44, "C2–C10": 1.46, "C8–C10": 1.4}, "bader_charge_e": -0.45, "bader_charges_e": {"Ni1": -0.18, "C2": -0.14, "C4": -0.05, "C6": -0.18, "C8": -0.04, "C10": -0.12}, "work_function_eV": {"clean": 4.74, "with_it": 4.34}, "d_band_centre_of_the_bonded_atoms_when_clean_eV": -2.67, "largest_move_of_a_slab_atom_Å": 0.18, "wavenumbers_cm-1": "97i 71 85 150 167 179 189 198 200 553 566 673 746 770 803 805 845 863 960 996 1033 1042 1089 1229 1314 1342 1393 1425 3044 3077 3101 3118 3126", "structure_Å": "Ni1 0.00 0.00 0.62; C2 -0.69 -2.21 2.52; H3 0.28 -2.66 2.74; C4 -1.90 -2.91 2.42; H5 -2.02 -3.99 2.36; C6 -2.98 -1.95 2.39; H7 -4.01 -2.20 2.67; C8 -2.39 -0.66 2.61; H9 -2.94 0.27 2.71; C10 -1.00 -0.80 2.64; H11 -0.29 -0.02 2.96; Si(s) 0.08 0.00 -1.62; Ni(s) -1.84 -1.10 -0.86; Ni(s) 1.97 -1.14 -0.69; Ni(s) 0.07 2.21 -0.73; Si(s) -0.02 -2.27 0.10; Si(s) -1.89 1.12 -0.01; Si(s) 1.98 1.09 0.10; Si(s) -3.67 -2.18 0.10"}}, "run_times": ["a search for a fragment's poses with the learned potential PET-MAD (119 atoms): 1,208 s on 16 vCPUs (AMD EPYC).", "a search for a step's saddles with the learned potential PET-MAD (119 atoms): 2,477 s on 16 vCPUs (Intel Xeon).", "rev-vdW-DF2 search for a saddle and its ends in our DFT code, with the learned potential PET-MAD choosing the steps (119 atoms): 952 s on 16 vCPUs (AMD EPYC).", "rev-vdW-DF2 relaxation of a slab in our DFT code (108 atoms): 33 s on 16 vCPUs (AMD EPYC).", "rev-vdW-DF2 single point on a slab in our DFT code, with a search for lower electronic states, 3 runs (108 to 119 atoms): 26 to 305 s each on 16 vCPUs (AMD EPYC).", "r²SCAN+rVV10 single point on a slab in our DFT code, with a search for lower electronic states, 2 runs (108 to 119 atoms): 128 to 288 s each on 16 vCPUs (AMD EPYC).", "optB88-vdW single point on a slab in our DFT code, with a search for lower electronic states, 2 runs (108 to 119 atoms): 47 to 70 s each on 16 vCPUs (AMD EPYC).", "RPBE single point on a slab in our DFT code, with a search for lower electronic states, 2 runs (108 to 119 atoms): 45 to 59 s each on 16 vCPUs (AMD EPYC).", "searches for saddles and their ends with a learned potential, and not DFT (119 atoms): 30 s on one shared H100.", "rev-vdW-DF2 force constants of an adsorbate by finite differences in our DFT code, 2 runs (119 atoms): 540 to 670 s each on 16 vCPUs (AMD EPYC)."]}